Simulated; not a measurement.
{"formula": "Sc3Ir2PdSn3", "space_group": "P-62m", "property": "Mössbauer parameters", "of": {"nucleus": "119Sn"}, "method": {"name": "r²SCAN", "program": "dft", "known_error": "In our tests its isomer shifts missed 27 measured ones by 0.12 mm/s on average, and its splittings were typically a quarter off, and too large for tin(II)."}, "notes": ["The parameters are for atoms at rest. Velocities are for the γ ray of 23.87 keV. The splitting has the sign of eQVzz, for the excited level's tabulated quadrupole moment Q of −132 mb (Stone, IAEA, INDC(NDS)-0833, 2021).", "The isomer shift is against CaSnO₃ or SnO₂, from the density at the nucleus by a straight line that is fitted to the measured shifts of 27 sites. How well it ranks similar crystals hasn't been tested.", "Spin–orbit coupling is left out, which can move the gradients at and beside Ir and Sn. In our tests it moved some heavy elements' by next to nothing, and Bi's in Bi₂Se₃ by over half."], "values": {"sites": {"Sn": {"isomer_shift_mm_per_s": 1.61, "quadrupole_splitting_mm_per_s": -1.23, "Vzz_1e21_V_per_m2": 13.6, "asymmetry": 0.75, "Vzz_axis": "along c"}}}, "structure": {"cell": {"a": 7.629, "c": 3.343}, "sites": [["Sc", "3f", 0.3922, 0, 0], ["Ir", "2d", "1/3", "2/3", 0.5], ["Pd", "1a", 0, 0, 0], ["Sn", "3g", 0.7175, 0, 0.5]], "relaxed_in": "r²SCAN", "starting_structure": "a calculated one from the Open Quantum Materials Database"}, "ground_state": {"method": "r²SCAN", "program": "dft", "energy_above_hull_meV_per_atom": 0, "magnetic_order": "none"}, "notes_on_the_results": {"notes": ["By Löwdin's projections, Sn's valence shell holds 1.37 s and 3.06 p electrons, of which the p orbital along the axis of Vzz holds 0.91 electrons, and the two across it 1.08 each on average. These counts move charge from anions to cations, so they compare only between sites with like neighbours, and to about 0.03 electron. In our tests an imbalance of under 0.2 electron followed the gradient poorly. In a few test crystals an s electron was worth about +3.6 mm/s of shift, and a p electron −0.4."]}, "run_times": {"this_property": ["r²SCAN single point with electric field gradients (9 atoms, 2,904 k-points): 24 s on 16 vCPUs (AMD EPYC).", "r²SCAN single point with electric field gradients (9 atoms, 1,539 k-points): 40 s on 4 vCPUs (AMD EPYC).", "r²SCAN single point (9 atoms, 735 k-points): 33 s on 4 vCPUs (AMD EPYC).", "Together these used 11 vCPU-minutes."]}}